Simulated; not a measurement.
{"formula": "ZrO2", "space_group": "Fm-3m", "property": "the optical frequencies, with the atoms that move in each", "method": {"name": "lattice dynamics at Γ, starting from the crystal as relaxed in r²SCAN+rVV10", "program": "our DFT code", "run_in": "r²SCAN+rVV10", "as_run": ["Our DFT code calculated the vibrations at Γ from displacements in r²SCAN+rVV10, for the relaxed crystal."], "in_general": "The harmonic frequencies at the zone centre of the primitive cell are calculated in the ground state's own method and magnetic order, for a metal or an insulator. They leave out the longitudinal shift, anharmonicity and the rest of the zone, so they can't show that a crystal is stable. Against 15 or more crystals' measurements, r²SCAN's and HSE06's highest frequency was typically 2 or 3% off, more if soft. Our DFT code gives the force constants, or VASP the forces on displaced atoms, from which our own scripts take them. The scripts impose the crystal's symmetry and the acoustic sum rule, and find the modes.", "caveats": ["Pure ZrO₂ is cubic only when very hot. Cubic crystals measured at room temperature usually hold Y or Ca, with O vacancies. This is the pure oxide."]}, "notes": ["Our DFT code calculated the vibrations at Γ from displacements in r²SCAN+rVV10, for the relaxed crystal."], "structure": {"cell": {"a": 5.079}, "sites": [["Zr", "4a", 0, 0, 0], ["O", "8c", 0.25, 0.25, 0.25]], "relaxed_in": "r²SCAN+rVV10", "starting_structure": "a measured one from the Crystallography Open Database"}, "values": {"lowest_optical_vibration_at_Γ_in_cm⁻¹": 252, "highest_vibration_at_Γ_without_the_longitudinal_shift_in_cm⁻¹": 579}, "notes_on_the_results": {"notes": ["Optical vibrations at Γ in cm⁻¹, each with the element that has the largest share of its kinetic energy: 252 (×3, 74% O), 579 (×3, 100% O). In a polar crystal these are the transverse frequencies.", "Each element's frequency in cm⁻¹, if one of its atoms moved in every primitive cell, all in step, with the other atoms held, as a root mean square over sites and directions: Zr 129 and O 437. That leaves out the forces between an atom and its own copies, the nearest 3.6 Å away, so an atom that moved alone could be far faster. The root mean square of all the frequencies at Γ, with the three acoustic ones as zero, is 365 cm⁻¹."]}, "run_times": {"this_calculation": ["Our DFT code, r²SCAN+rVV10 finite-difference Γ-point phonons with their ground state (3 atoms, 7×7×7 k-mesh): 9 s on 4 vCPUs (Intel Xeon)."]}}